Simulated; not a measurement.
{"film": "Mo", "face": "Mo(321)", "precursor": "MoCl4", "co_reactants": ["SiH4"], "about": "A calculated cycle of thermal atomic layer deposition (ALD), in growth on one face of the film itself, so it says nothing of nucleation on another material. Its values are calculated, and use a measurement only where they say so. The precursor and the process may never have been tried, and volatility wasn't calculated. * marks an adsorbed species, (g) a gas and (s) a solid. Formulas show which atoms are joined, and no multiple bonds.", "caveat": "In rev-vdW-DF2's tests of this slab with Cl, CO and an adatom, a finer k-mesh than the energies' moved an energy of adsorption by up to 0.02 eV (0.9%), a wider cell (where the site was the same) by 0.010 eV (0.5%), and more held layers by 0.007 eV (0.4%), where the percentages are of those energies' mean size.", "series": ["Thermal ALD on Mo(321) with SiH4, in which the metal's precursor changes", "Thermal ALD on Mo(321) from MoCl4, in which the co-reactant changes", "Thermal ALD from MoCl4 and SiH4, in which the film or its face changes"], "conditions": "MoCl4 at 10 Pa for 2 s, then SiH4 at 100 Pa for 10 s, each followed by 5 s in vacuum. Single MoCl4 units are in equilibrium with larger molecules, which are taken to land as such units with no barrier.", "method": {"slab": "The slab was cut from the crystal at rev-vdW-DF2's lattice (a = 3.149 Å), and is 8.2 Å thick, with its lowest 45% of atoms held. It has narrow (110) terraces, between close-packed steps.", "dft": "Plane-wave PAW DFT in our DFT code. Each adsorbed fragment and each step was calculated alone on a slab about 11 to 14 Å wide. Learned potentials proposed poses and paths, and rev-vdW-DF2 gave the structures and the adsorbates' harmonic vibrations. r²SCAN+rVV10, optB88-vdW and RPBE are single points on those. optB88-vdW is close kin to rev-vdW-DF2, so their agreement shows little. RPBE has no dispersion, and can leave a molecule unbound on those structures, which acts as a false barrier to its landing, so its kinetics means little for bulky precursors.", "network": "The steps were listed by rule: the loss of each ligand, the scissions of small fragments, chosen transfers of H and of ligands, and the ways to volatile products. A step outside that list may be faster. A metal complex or silane that any of our cycles doses is taken only in the pose in which it lands, even where a step makes it on the face. Some have a form that is lower by 0.2 to about 2 eV, so such a step can be far too slow.", "rates": "Harmonic transition-state theory, on the adsorbates' own modes less a saddle's lowest, with those under 50 cm⁻¹ raised to that, and ideal gases with their full entropy. There's no tunnelling, and equivalent paths count once. Diffusion and a molecule's landing in its adsorbed state are assumed to have no barrier. An atom joins or leaves a solid, with no barrier, as a bare adatom. On a flat face a lone one usually lies well above the solid, so the last ligand may leave more easily at a real step or island. A metal atom can also do so with one of the face's O, as at a kink, and in a further run with one halogen. Either can give etching, which may or may not be real. Where DFT's layers of a compound film's own elements, or of Al or Zn, gather into islands, atoms also pass straight between those and the solids, which can speed etching as well as growth, though a step's values are a lone adatom's. Other atoms first have to leave theirs.", "simulation": "Our own mean-field rate equations, with 15 sites a nm² and nothing fitted to measurements, ran from the clean face for up to 100 cycles. Residues can go on building up for thousands, so even a growth that isn't marked as still changing may later fall, or stop. By-products never return, one with a metal, Si or B but no C or H leaves no faster than its vapour pressure in that functional allows (where it isn't also a reactant, and the calculated solids and 100 Pa of O2 can make it up; RPBE's is often many powers of ten above the others', and can give false etching), and the face keeps its structure. In a cycle, residues stay on top and block the face, and a solid that their chemical potentials favour is only noted. The precursor was also run by itself, on the steps that all its cycles on this face share, and once more with its metal's carbides, nitrides, oxides and phosphides free to grow and one atomic layer of the film within reach. Any carbon of its own can also become graphite, with no barrier, in a third such run, and in no other. In those three its own O, and its N except on a nitride, are crowded as its other fragments are. No other solid has a surface of its own, so the model can miss the growth of an oxide that ends a real window. The cycles ended sooner only where they repeated exactly, or were very slow to integrate. Any others are marked as still changing if their deposit varied by over 5% plus 0.005 atoms a nm² in the last 30, unless they swing. A swing's mean can depend on the time steps. Si or B that nothing takes up stays adsorbed, so its dose limits itself by assumption. Bare foreign adatoms that are under 1e-20 a site name no solid, unless the face also holds islands of them, or bare carbon chains.", "crowding": "A fragment's binding weakens as in DFT's layers of it, or of one with the same two or more atoms other than H, and steeply beyond the densest, which a small cell can make too sharp for a large ligand. Any other, and NH3, is raised by the layer's spreading pressure times its van der Waals footprint, and if it's volatile by at most its binding. Any attraction in DFT's layers is left out, unless single atoms gather into islands. A gas with a calculated vapour pressure counts as volatile above 1e-4 Pa, a sharp switch that can itself start or stop the growth. Only this cycle's own layers lend their curves, so another cycle on this face may crowd the same fragment differently. A molecule that may lie on top of the layer takes almost no room, so one that evaporates slowly can pile up past a layer. A metal complex's saddle is raised as its reactants are, and any other by the mean of its two sides. There are no hydrogen bonds between unlike species, so NH3 and H2O are hindered too much. In 5678 of our rev-vdW-DF2 calculations of a fragment or a saddle in a layer of another, made after this rule was chosen, the mean rise was 0.52 eV, and 0.80 eV by this rule, whose mean error was 0.50 eV (77% of the rises' mean size). 40% of those layers were of O, CO, Cl or F, and 75% on pure metals. A full layer can jam, since a step's products need their whole size in it, which can give a false lack of growth. Growth can be very sensitive to those sizes: making one residue 7% smaller cut one cycle's a hundredfold, and giving fragments that differ only in H their own sizes, in place of one, moved some onsets by over 200 K, in several functionals alike. The model also assumes that H crowds only H, that bare metal atoms crowd only each other, that a co-reactant's own O, N, halogen, Si, B, Al or Zn species crowd only each other (but for O beside a halide or oxide precursor), and that all the rest crowd each other. In DFT's layers those groups do crowd each other. The assumption stands in for a real layer's defects and for reactions on top of it, so the groups' amounts can add up to more than a real face holds. One further run has a single group."}, "checks_against_measurements": ["This model missed our pass mark against published processes (70% of each outcome right, and temperatures within 50 K, better than guessing their median and 75% in order). So did an earlier version, whose cases guided its changes. It ran at its own doses, on flat faces, and is fitted to no case, but wasn't built blind to any. Growth counted, self-limited or not, at any temperature that the paper tried, unless one foreign solid stayed favoured. The figures are rev-vdW-DF2's. Its new cases are too few for a pass. Of 6 processes that grew the metal, it grew it in 3, but all of those are just old cases with one more dose. In 6 that grew an oxide or a nitride, it grew no metal, but nothing else either. For 7 precursors, its temperatures of decomposition were a mean 219 K from the published ones (42% of the absolute temperature; +162 K with its sign), or 120 K (23%; +40 K) if their carbon can become graphite, against 85 K for guessing their median. Many of the published ones are only upper bounds, and one is disputed. On the old cases, which are no test of the changes, it grew the metal in 19 of the 24 that did (RPBE in 4, and rev-vdW-DF2 in 2 if every adsorbate crowds every other), and wrongly in 3 of the 11 that didn't. It was off by 78 K (16%; +58 K) in 18 lowest reported temperatures of growth, against 47 K for guessing, and by 267 K (50%; +255 K) in 8 of decomposition, or 126 K (24%; +37 K) with graphite, against 86 K. Temperatures outside 50 to 650 °C count as those ends, and without graphite 9 of the 15 precursors didn't decompose below 650 °C. Most of the processes that grew the metal burn the ligands of Ru, Rh or Ir, and none confirms the model's growth from a chloride, or of a silicide or an aluminide.", "Against the tabulated enthalpies of 26 whole reactions of 12 precursors (halides, carbonyls and RuO₄), for each molecule of precursor, the mean absolute error was 1.57 eV (47% of the mean size) in rev-vdW-DF2, 1.59 (47%) in r²SCAN+rVV10, 1.94 (57%) in optB88-vdW and 1.76 (52%) in RPBE. Every one was too far uphill in every method, so the methods' spread doesn't show this error. VASP repeated three of them in all but RPBE, and was a further 0.05 to 0.36 eV uphill (2% to 13% of the error). In rev-vdW-DF2, 93 differences between them of over 0.3 eV (5.1 on average) were 15% off, and 95% had the right sign. So rev-vdW-DF2 missed our pass mark (0.5 eV and 15%). For 3 that burn two precursors' ligands, the mean absolute error was 5.53 eV (8.9% of the mean size) in rev-vdW-DF2, 4.46 (7.1%) in r²SCAN+rVV10, 5.67 (9.1%) in optB88-vdW and 4.88 (7.8%) in RPBE. So rev-vdW-DF2 missed our pass mark (the same).", "Against 15 barriers of small molecules on Ru, Rh, Ir and NiAl, derived from measurements (three are those of functionals that match molecular beams, one of them RPBE), the mean absolute error was 0.41 eV (46% of the mean size) in rev-vdW-DF2, 0.50 (55%) in r²SCAN+rVV10, 0.35 (39%) in optB88-vdW and 0.16 (18%) in RPBE. On average rev-vdW-DF2 put the 7 from the gas 0.56 eV (77%) too low, the 5 splittings on the surface 0.29 eV (31%) too low and the 3 recombinations 0.28 eV (22%) too high. In rev-vdW-DF2, 29 differences between them of over 0.2 eV (0.87 on average) were 58% off, and 86% had the right sign. So rev-vdW-DF2 missed our pass mark (0.2 eV and 25%, with differences under 50% off and 85% right in sign). RPBE met it. Trends between faces are barely tested. No measured case had a halogen, a precursor or a large ligand, or was on Mo or a silicide.", "Against 9 binding energies of H, O and small molecules on Ru, Rh and Ir, derived from measurements, the mean absolute error was 0.33 eV (29% of the mean size) in rev-vdW-DF2, 0.49 (43%) in r²SCAN+rVV10, 0.33 (29%) in optB88-vdW and 0.29 (25%) in RPBE. In rev-vdW-DF2, all of them were too strong. RPBE's error is mostly that of NH₃ and two alkanes, which it binds too weakly or not at all. In rev-vdW-DF2, 7 differences between them of over 0.2 eV (0.61 on average) were 25% off, and 100% had the right sign. So rev-vdW-DF2 missed our pass mark (0.2 eV and 25%, with differences under 50% off and 85% right in sign). Trends between faces are barely tested. No measured case had a halogen, a precursor or a large ligand, or was on Mo or a compound."], "this_network": {"fragments": 25, "steps": {"with a saddle": 20, "with no saddle on their lowest proposed path": 3, "with an estimated top": 6, "dropped, since a fragment of theirs falls apart by itself": 5}, "layers": 6}, "how_steps_are_given": "Each functional's list is the reaction energy and the barrier (electronic, in eV), and log10 of the rate constant per second at 200, 300 and 400 °C. All are for the bare face, and count from reactants that lie apart, so crowding changes them. A rate is the constant times each reactant's coverage, and a landing's is for one site at its dose's pressure. The bonds and the prefactor are rev-vdW-DF2's, and the prefactor goes with the electronic barrier at 300 °C. The lists of fastest steps rank only scissions, chosen transfers and desorption, and not additions or most other reverse steps, which may be faster.", "cycle": {"simulation": "rev-vdW-DF2's at 350 °C", "outcome": "self-limited growth", "its last cycle's balance for each Mo atom, to two figures, without traces but with side reactions, which an endless supply of gas can make huge": "MoCl4(g) + 1.9 SiH4(g) → Mo(s) + 0.33 SiHCl3(g) + 1.5 SiCl2(g) + 0.058 SiH3Cl(g) + 3.5 H2(g)", "doubt": "For its gases to leave at 350 °C, the model's crowding has to weaken their binding: SiCl2's by at least 4.1 eV. On a real face they may stay, or react in another way.", "route": "One closed route along that cycle's net flows, for one unit of Mo. Others run beside it, so its net reaction needn't be the balance.", "net": {"reaction": "MoCl4(g) + 2 SiH4(g) → Mo(s) + 2 SiCl2(g) + 4 H2(g)", "electronic energy, and free energy at 200, 300 and 400 °C with each gas at 1 bar, in eV": {"rev-vdW-DF2": [0.07, -1.86, -2.22, -2.59], "r²SCAN+rVV10": [1.0, -0.92, -1.28, -1.65], "optB88-vdW": [0.3, -1.63, -1.99, -2.36], "RPBE": [0.53, -1.4, -1.76, -2.13]}, "agreement": "The functionals agree on the sign at 300 °C, where they differ by up to 0.94 eV, or 52% of its mean size.", "by_other_methods": {"about": "Enthalpy at 298 K, partly from measurement. The gases and the solid's free atoms are in each method, in Gaussians, with rev-vdW-DF2's vibrations. The atoms condense by their elements' measured enthalpies of sublimation (CRC Handbook, 2000), and a compound forms from its elements in rev-vdW-DF2. It has no spin–orbit coupling, whose lowering of a heavy atom would put deposition further downhill. No rate or simulation uses it. Against the tabulated enthalpies of 12 reductions of gaseous halides and oxides by H₂, the mean absolute error was 0.46 eV (20% of the mean size) in ωB97M-V, 0.55 (23%) in ωB97M(2) and 0.35 (15%) in CCSD(T). So ωB97M-V missed our pass mark (0.5 eV and 15%). On the 26 reactions by which the slabs' methods were checked, the mean absolute error was 0.72 eV (21% of the mean size) in ωB97M-V, 0.85 (25%) in ωB97M(2) and 0.32 (9.4%) in CCSD(T). On the 3 that burn ligands, the mean absolute error was 1.68 eV (2.7% of the mean size) in ωB97M-V, 1.68 (2.7%) in ωB97M(2) and 0.32 (2.1%) in CCSD(T) (on the 1 that gave a value). No scored case had Rh or Ir.", "enthalpy_at_25_°C_eV": {"CCSD(T)": -0.69, "ωB97M-V": -0.88, "ωB97M(2)": -0.42}}}, "doses": [{"dose": "MoCl4", "sum": "MoCl4(g) + 2 Si* → Mo(s) + 2 SiCl2(g)", "steps": [{"step": "MoCl4(g) → MoCl4*", "rev-vdW-DF2": [-5.97, 0.0, 3.7, 3.7, 3.6], "r²SCAN+rVV10": [-6.21, 0.0, 3.7, 3.7, 3.6], "optB88-vdW": [-5.9, 0.0, 3.7, 3.7, 3.6], "RPBE": [-3.86, 0.0, 3.7, 3.7, 3.6]}, {"step": "MoCl4* → MoCl2* + 2 Cl*, with no saddle by assumption", "note": "Many starts of MoCl4* fell apart as they relaxed on the learned potential PET-MAD, so the simulation lets it split and rejoin with no saddle, beside any path that has one. DFT didn't test that.", "reaction_energy_eV": {"rev-vdW-DF2": -2.31, "r²SCAN+rVV10": -2.4, "optB88-vdW": -2.25, "RPBE": -2.63}}, {"step": "MoCl2* → MoCl* + Cl*", "rev-vdW-DF2": [-0.35, 0.17, 11.2, 11.5, 11.7], "r²SCAN+rVV10": [-0.43, 0.12, 11.7, 11.9, 12.1], "optB88-vdW": [-0.35, 0.17, 11.2, 11.5, 11.7], "RPBE": [-0.48, 0.14, 11.5, 11.7, 11.9], "bonds_at_the_saddle": "Mo–Cl 2.72 Å", "log10_prefactor": 13.0}, {"step": "MoCl* → Mo* + Cl*", "rev-vdW-DF2": [-0.07, 0.25, 10.2, 10.7, 11.0], "r²SCAN+rVV10": [-0.05, 0.3, 9.7, 10.2, 10.6], "optB88-vdW": [-0.1, 0.22, 10.5, 10.9, 11.2], "RPBE": [-0.13, 0.24, 10.3, 10.8, 11.1], "bonds_at_the_saddle": "Mo–Cl 2.88 Å", "log10_prefactor": 12.9}, {"step": "2 Cl* + Si* → SiCl2(g)", "times": "2", "note": "No minimum was found for SiCl2*, whose pieces stand for it.", "rev-vdW-DF2": [6.45, 6.45, -50.6, -38.8, -30.5], "r²SCAN+rVV10": [7.23, 7.23, -58.9, -45.7, -36.4], "optB88-vdW": [6.33, 6.33, -49.3, -37.8, -29.7], "RPBE": [5.57, 5.57, -41.2, -31.1, -24.0], "log10_prefactor": 17.9}, {"step": "Mo* → Mo(s)", "reaction_energy_eV": {"rev-vdW-DF2": -0.52, "r²SCAN+rVV10": -0.58, "optB88-vdW": -0.5, "RPBE": -0.5}}]}, {"dose": "SiH4", "sum": "2 SiH4(g) → 4 H2(g) + 2 Si*", "steps": [{"step": "SiH4(g) → SiH2* + 2 H*", "times": "2", "note": "No minimum was found for SiH4*, whose pieces stand for it.", "rev-vdW-DF2": [-3.66, 0.0, 5.2, 5.1, 5.1], "r²SCAN+rVV10": [-4.16, 0.0, 5.2, 5.1, 5.1], "optB88-vdW": [-3.45, 0.0, 5.2, 5.1, 5.1], "RPBE": [-3.06, 0.0, 5.2, 5.1, 5.1]}, {"step": "SiH2* → SiH* + H*", "times": "2", "rev-vdW-DF2": [-0.53, 11.2, 11.5, 11.7], "r²SCAN+rVV10": [-0.58, 0.17, 11.3, 11.6, 11.8], "optB88-vdW": [-0.51, 0.2, 10.9, 11.3, 11.5], "RPBE": [-0.49, 0.23, 10.7, 11.1, 11.4], "bonds_at_the_saddle": "Si–H 1.54 Å", "log10_prefactor": 13.1}, {"step": "SiH* → Si* + H*", "times": "2", "rev-vdW-DF2": [-0.68, 0.03, 12.9, 12.9, 12.9], "r²SCAN+rVV10": [-0.74, 0.04, 12.7, 12.8, 12.8], "optB88-vdW": [-0.7, 0.03, 12.8, 12.9, 12.9], "RPBE": [-0.71, 0.03, 12.9, 12.9, 13.0], "bonds_at_the_saddle": "Si–H 1.81 Å", "log10_prefactor": 13.2}, {"step": "2 H* → H2*", "times": "4", "rev-vdW-DF2": [1.09, 1.13, 1.6, 3.8, 5.3], "r²SCAN+rVV10": [1.22, 1.23, 0.1, 2.6, 4.3], "optB88-vdW": [1.1, 1.15, 1.4, 3.6, 5.1], "RPBE": [1.1, 1.13, 1.5, 3.7, 5.2], "bonds_at_the_saddle": "H–H 1.11 Å", "log10_prefactor": 13.7}, {"step": "H2* → H2(g)", "times": "4", "rev-vdW-DF2": [0.44, 0.44, 10.3, 11.0, 11.5], "r²SCAN+rVV10": [0.57, 0.57, 8.9, 9.9, 10.5], "optB88-vdW": [0.41, 0.41, 10.6, 11.3, 11.8], "RPBE": [0.27, 0.27, 12.1, 12.5, 12.8], "log10_prefactor": 14.9}]}]}, "competing_reactions": {"fastest_steps_of_each_reactant_and_ligand": {"MoCl4*": [{"step": "MoCl4* → MoCl2* + 2 Cl*, with no saddle by assumption", "values": "as above"}, {"step": "MoCl4* → MoCl* + 3 Cl*", "note": "In DFT further bonds parted beyond its top. No minimum was found for MoCl3*, whose pieces stand for it.", "rev-vdW-DF2": [-2.66, 0.06, 11.8, 11.9, 12.0], "r²SCAN+rVV10": [-2.84, 0.05, 11.9, 12.0, 12.0], "optB88-vdW": [-2.6, 0.07, 11.7, 11.8, 11.9], "RPBE": [-3.11, 0.13, 11.1, 11.3, 11.5], "bonds_at_the_saddle": "Mo–Cl 2.65 Å", "log10_prefactor": 12.5}, {"step": "MoCl4* + Si* → MoCl* + SiCl* + 2 Cl*", "note": "No minimum was found for MoCl3*, whose pieces stand for it.", "rev-vdW-DF2": [-1.27, 1.41, -2.6, 0.0, 1.8], "r²SCAN+rVV10": [-1.31, 1.57, -4.3, -1.4, 0.7], "optB88-vdW": [-1.21, 1.43, -2.9, -0.2, 1.7], "RPBE": [-1.85, 1.31, -1.6, 0.8, 2.6], "bonds_at_the_saddle": "Mo–Cl 4.26 Å, Cl–Si 2.33 Å", "log10_prefactor": 12.4}, {"step": "MoCl4* → MoCl4(g)", "rev-vdW-DF2": [5.97, 5.97, -44.8, -33.9, -26.3], "r²SCAN+rVV10": [6.21, 6.21, -47.5, -36.1, -28.2], "optB88-vdW": [5.9, 5.9, -44.1, -33.3, -25.8], "RPBE": [3.86, 3.86, -22.4, -15.4, -10.5], "log10_prefactor": 18.5}]}, "the_precursor_alone": {"about": "One dose and purge of the precursor on the clean face at 400 °C, in rev-vdW-DF2's simulation.", "gases_given_off_less_taken_up_per_nm2": {"MoCl4(g)": -2.7, "MoCl3(g)": 0.024}, "left_on_each_nm2": {"Cl*": 11}, "one_of_its_routes": "MoCl4(g) → Mo(s) + 4 Cl*", "steps": [{"step": "MoCl4(g) → MoCl4*", "values": "as above"}, {"step": "MoCl4* → MoCl2* + 2 Cl*, with no saddle by assumption", "values": "as above"}, {"step": "MoCl2* → MoCl* + Cl*", "values": "as above"}, {"step": "MoCl* → Mo* + Cl*", "values": "as above"}, {"step": "Mo* → Mo(s)", "values": "as above"}]}, "by_thermodynamics": {"about": "Each reactant's most favourable overall reaction by itself or with the film, whatever its rate, among the calculated solids and this network's gases, by rev-vdW-DF2's free energy at 300 °C.", "MoCl4": {"reaction": "Mo(s) + MoCl4(g) → 2 MoCl2(s)", "electronic energy, and free energy at 200, 300 and 400 °C with each gas at 1 bar, in eV": {"rev-vdW-DF2": [-2.56, -1.34, -1.11, -0.87], "r²SCAN+rVV10": [-2.52, -1.3, -1.07, -0.83], "optB88-vdW": [-2.7, -1.48, -1.25, -1.01], "RPBE": [-1.09, 0.12, 0.36, 0.59]}, "agreement": "The functionals disagree on the sign at 300 °C, where they differ by up to 1.61 eV, or 170% of its mean size."}, "SiH4": {"reaction": "3 Mo(s) + SiH4(g) → Mo3Si(s) + 2 H2(g)", "electronic energy, and free energy at 200, 300 and 400 °C with each gas at 1 bar, in eV": {"rev-vdW-DF2": [-1.44, -1.94, -2.03, -2.13], "r²SCAN+rVV10": [-1.55, -2.05, -2.14, -2.23], "optB88-vdW": [-1.19, -1.69, -1.78, -1.88], "RPBE": [-1.24, -1.74, -1.83, -1.93]}, "agreement": "The functionals agree on the sign at 300 °C, where they differ by up to 0.36 eV, or 19% of its mean size."}}, "decomposition_in_the_gas": {"method": "Single points in Gaussian bases in our DFT code, on PBE0-D3(BJ) structures, for the single steps that a search with the learned potential OrbMol-v2 found likeliest. Saddles have transition-state theory's rates, and bonds that break without one a ceiling, from rejoining at every collision. The rates are for 10 Pa of the vapour in 100 Pa of N2, and are forward ones alone, so less is lost where the products rejoin. Surfaces, chains and routes of several steps aren't counted, and can be far faster. Against 5 measured rates of silanes' and aluminium alkyls' eliminations at high pressure, the rates were off by a mean factor of 18.1 in ωB97M-V, 19.8 in PBE0-D3(BJ) and 86.0 in r²SCAN-D4. As free-energy barriers, in ωB97M-V, 8 differences between them of over 0.2 eV (0.68 on average) were 29% off, and 100% had the right sign. So ωB97M-V missed our pass mark (tenfold, with differences under 50% off and 85% right in sign). No transition metal's rate was checked, nor the slowing at low pressure. These rates aren't in the simulation.", "MoCl4": {"fastest_at_400_°C": "MoCl4 → MoCl3 + Cl", "log10 of a ceiling on the calculated channels' forward rate per second at 200, 300 and 400 °C": {"ωB97M-V": [-19.1, -13.3, -9.4], "PBE0-D3(BJ)": [-20.2, -14.2, -10.2], "r²SCAN-D4": [-22.6, -16.1, -11.7], "ωB97M(2)": [-20.0, -14.1, -10.0], "CCSD(T)": [-18.8, -13.1, -9.2]}}, "SiH4": {"fastest_at_400_°C": "SiH4 → SiH2 + H2", "doubts": ["This molecule is one of the check's. At 837 °C and high pressure, ωB97M-V's rate for single molecules is 7.4 times too slow."], "log10 of the calculated channels' forward rate per second at 200, 300 and 400 °C": {"ωB97M-V": [-13.9, -9.4, -6.3], "PBE0-D3(BJ)": [-14.8, -10.2, -6.9], "r²SCAN-D4": [-15.2, -10.5, -7.2], "ωB97M(2)": [-14.9, -10.2, -7.0], "CCSD(T)": [-14.4, -9.8, -6.7]}}}}, "simulated_growth": {"about": "Simulated every 25 °C. Growth is the metal's atoms a nm² in the last cycle, and counts from 0.15. It's unlimited, as in chemical vapour deposition, if it's over 30 or if a dose of the precursor by itself still deposits over a quarter as much after 200 to 1,900 s of it, on the shared steps, which lack any traps or routes that this cycle's add. That deposit may then still be changing, by tenfold or more. What one reactant deposits otherwise is named at about that share, and etching is a net loss of the metal. Such rates assume an endless supply of gas. Self-limited growth needn't be saturated, since the cycle may clear the residues that stop a reactant by itself. A window is where growth is self-limited, the metal's share of the deposit is within 9 at.% of the film's, the precursor doesn't go on depositing with its residues, and no foreign solid is named. One is named only if it's favoured at the end of every dose (in unlimited growth, of the precursor's), among the elements and the incomplete set of compounds, nearly all binary, that were calculated. The face also has to hold over one atom a nm² of each of its foreign elements, even if only in whole ligands, so a solid may be favoured within a window too. Of several, the one that gains most for each of its atoms is named, though another may be more stable. All four functionals put every checked deposition from a halide, a carbonyl or RuO4 too far uphill, by about half of its enthalpy's mean size, so a lack of growth, or etching, may be false even where they agree.", "doubt": "In the model all sites are alike, and each fragment and top has the best place that was found, so on this face every site can act as the step's edge, and the terraces have no paths of their own. MoCl3 leaves as fast as its vapour pressure in the model allows at 350 to 375 °C in r²SCAN+rVV10. That rate is an upper bound, and the pressure can be several powers of ten off, so any etching, onset or end of growth there is unsure.", "rev-vdW-DF2": {"outcomes": {"50 °C": "self-limited growth, with solid MoSi2 favoured", "75 °C": "self-limited growth, with solid Mo5Si3 favoured", "100 to 125 °C": "self-limited growth, with solid Mo3Si favoured", "150 °C": "self-limited growth, with solid Mo5Si3 favoured", "175 to 275 °C": "self-limited growth, with solid Mo3Si favoured", "300 to 650 °C": "self-limited growth"}, "°C": [100, 150, 200, 250, 300, 350, 400], "Mo in a cycle": [8.5, 8.6, 7.5, 7.3, 7.4, 7.7, 7.9], "Mo from the precursor alone": [0, 0, 0, 0, 0, 0, -0.0061]}, "r²SCAN+rVV10": {"outcomes": {"50 to 100 °C": "self-limited growth, with solid MoSi2 favoured", "125 to 275 °C": "self-limited growth, with solid Mo5Si3 favoured", "300 to 400 °C": "self-limited growth, with solid Mo3Si favoured", "425 to 575 °C": "self-limited growth", "600 to 650 °C": "etching"}, "°C": [100, 150, 200, 250, 300, 350, 400], "Mo in a cycle": [6.2, 8.5, 8.7, 8.0, 7.3, 7.3, 7.3], "Mo from the precursor alone": [0, 0, 0, 0, 0, 0, 0]}, "optB88-vdW": {"outcomes": {"50 °C": "self-limited growth, with solid MoSi2 favoured", "75 to 125 °C": "self-limited growth, with solid Mo5Si3 favoured", "150 to 225 °C": "self-limited growth, with solid Mo3Si favoured", "250 to 650 °C": "self-limited growth"}, "°C": [100, 150, 200, 250, 300, 350, 400], "Mo in a cycle": [9.0, 8.4, 7.4, 7.4, 7.5, 7.8, 7.9], "Mo from the precursor alone": [0, 0, 0, 0, 0, 0, -0.013]}, "RPBE": {"outcomes": {"50 to 250 °C": "self-limited growth, with solid Mo3Si favoured", "275 to 425 °C": "self-limited growth", "450 to 650 °C": "etching"}, "°C": [100, 150, 200, 250, 300, 350, 400], "Mo in a cycle": [8.3, 6.6, 6.4, 6.4, 6.3, 6.0, 5.0], "Mo from the precursor alone": [0, 0, 0, -0.013, -0.1, -0.55, -2.3]}, "rev-vdW-DF2, if every adsorbate crowds every other": {"50 to 75 °C": "no growth of Mo, with solid MoSi2 favoured", "100 °C": "self-limited growth, with solid MoSi2 favoured", "125 to 175 °C": "self-limited growth", "200 to 650 °C": "no growth of Mo, with solid MoSi2 favoured"}, "rev-vdW-DF2, if a metal atom can join or leave the film with one halogen, as at a kink": {"50 °C": "self-limited growth, with solid MoSi2 favoured", "75 to 250 °C": "self-limited growth, with solid Mo3Si favoured", "275 to 650 °C": "self-limited growth"}}, "one_simulated_cycle": {"about": "Cycle 3 of rev-vdW-DF2's simulation at 350 °C, on each nm². Only the largest amounts are given.", "doses": [{"dose": "MoCl4", "gases_given_off_less_taken_up": {"SiCl2(g)": 9.6, "MoCl4(g)": -7.7, "MoCl3(g)": 0.008}, "left_after_its_purge": {"Cl*": 11, "SiCl*": 6.7, "Si*": 0.095}}, {"dose": "SiH4", "gases_given_off_less_taken_up": {"H2(g)": 27, "SiH4(g)": -14, "SiHCl3(g)": 2.5, "SiCl2(g)": 1.7, "SiH3Cl(g)": 0.44}, "left_after_its_purge": {"Si*": 16, "Cl*": 6.1}}]}, "simulated_window_up_to_400_°C": {"rev-vdW-DF2": "300 to 400 °C", "r²SCAN+rVV10": "none", "optB88-vdW": "250 to 400 °C", "RPBE": "275 to 400 °C", "agreement": "The functionals disagree on whether there is one.", "rev-vdW-DF2, if every adsorbate crowds every other": "125 to 175 °C", "rev-vdW-DF2, if a metal atom can join or leave the film with one halogen, as at a kink": "275 to 400 °C", "caveat": "Within rev-vdW-DF2's window, a long dose of the precursor by itself favours solid MoCl2. It might go on decomposing on that solid, which the model can't show, so a real window may end far lower.", "solids_within_a_cycle": "At 350 °C rev-vdW-DF2 favours solid MoCl2 after MoCl4, by 0.06 eV an atom; and MoSi2 after SiH4, by 1.08 eV an atom. The model keeps such atoms on top, for another dose to remove, so a real film may be less pure, or that solid.", "self-limited growth, without the window's other conditions": {"rev-vdW-DF2": "50 to 400 °C", "r²SCAN+rVV10": "50 to 400 °C", "optB88-vdW": "50 to 400 °C", "RPBE": "50 to 400 °C"}}}